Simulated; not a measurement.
{"formula": "K2Ca4Si8O21", "space_group": "P-1", "property": "relaxed structure and formation energy", "method": {"name": "r²SCAN", "program": "dft", "known_error": "On oxides and halides in our tests, it missed measured formation enthalpies by 0.07 eV per atom and volumes by 1% on average. Its competing phases and elements may have used any of our builds. Put on one zero, their energies agreed within 0.13 meV per atom in nine of ten, but about one magnetic run in fifty ended in another state."}, "notes": ["A learned potential took the relaxation's first steps, and DFT finished it. No distortion of lower symmetry was looked for, except any that an order of spins or orbitals brings, so the crystal may be unstable against one.", "The hull is built from a list of measured and predicted phases of these elements, in the same method. Most of those were relaxed by a learned potential and then loosely by DFT, which in a few left the potential's cell as it was.", "A label such as Ca1 counts that element's sites, in the structure's order.", "The formation energy is relative to bcc K, fcc Ca, diamond Si and O₂ molecules.", "Our list of phases has no other structure of this formula, so none was compared.", "The gap in r²SCAN is typically 20 to 30% too narrow, by our tests."], "values": {"formation_energy_eV_per_atom": -3.106, "energy_above_hull_meV_per_atom": 0, "cohesive_energy_eV_per_atom": 6.16, "band_gap_eV": 5.29, "gap_is_direct": false, "least_direct_gap_eV": 5.3, "density_g_per_cm3": 2.76, "volume_Å3_per_atom": 13.74, "magnetic_order": "none", "dimensions_of_bonding": 3, "is_polar": false, "nearest_neighbours_Å": {"Si–O": 1.57, "Ca–O": 2.24, "K–O": 2.61}, "neighbours": {"K": "9 O at 2.61 to 3.37 Å [1 more O at 3.56 Å]", "Ca1": "7 O at 2.32 to 2.90 Å [1 more O at 3.33 Å]", "Ca2": "6 O at 2.24 to 2.60 Å", "Si1, Si2, Si3 and Si4": "4 O at 1.57 to 1.68 Å [SiO₄ tetrahedron, angles 102 to 119°]", "O1": "2 Si at 1.62 Å (180° apart) and 2 K at 3.16 Å", "O2": "1 Si at 1.57 Å, 1 Ca at 2.26 Å and 2 K at 2.61 and 3.03 Å", "O3": "1 Si at 1.59 Å and 3 Ca (1 at 2.42, 1 at 2.46 and 1 at 2.61 Å)", "O4": "1 Si at 1.58 Å, 2 Ca at 2.37 and 2.60 Å and 1 K at 2.88 Å", "O5": "1 Si at 1.59 Å and 3 Ca (1 at 2.24, 1 at 2.32 and 1 at 2.90 Å)", "O6": "2 Si at 1.64 and 1.65 Å (134° apart) and 2 K at 2.87 and 2.88 Å", "O7 and O9": "2 Si at 1.63 to 1.66 Å (131 to 142° apart) and 1 K at 2.88 to 3.09 Å", "O8": "1 Si at 1.59 Å and 2 Ca at 2.32 and 2.35 Å", "O10": "2 Si at 1.65 and 1.68 Å (124° apart) and 1 Ca at 2.56 Å", "O11": "2 Si at 1.64 and 1.65 Å (138° apart), 1 Ca at 2.49 Å and 1 K at 3.37 Å"}, "shortest_distances_of_other_pairs_Å": {"Si–Si": 2.94, "Ca–Si": 3.15, "K–Si": 3.42, "Ca–Ca": 3.58, "K–Ca": 3.86}, "lowest_mixture_of_other_formulas": [{"formula": "K2CaSi4O10", "space_group": "P-1", "share_of_atoms": 0.486, "formation_energy_eV_per_atom": -2.964, "structure_is_from": "OQMD"}, {"formula": "CaSiO3", "space_group": "P-1", "share_of_atoms": 0.429, "formation_energy_eV_per_atom": -3.277, "structure_is_from": "the Materials Project"}, {"formula": "SiO2", "space_group": "P3_221", "share_of_atoms": 0.086, "formation_energy_eV_per_atom": -3.021, "structure_is_from": "the Materials Project"}], "energy_above_that_mixture_meV_per_atom": -3}, "measured": ["Measured at 298 K: a = 6.805 Å, b = 7.105 Å, c = 11.213 Å, α = 96.68°, β = 105.28° and γ = 109.26° (Arroyabe et al., Inorganic Chemistry, 2009; COD 4303862). The relaxed volume is 0.1% smaller. In the measured cell, the relaxed fractional coordinates put every atom within 0.04 Å of its measured place.", "Measured: volume 13.75 Å³/atom (298 K, diffraction)."], "structure": {"cell": {"a": 6.804, "b": 7.098, "c": 11.222, "alpha": 96.68, "beta": 105.39, "gamma": 109.23}, "sites": [["K", "2i", 0.2399, 0.7107, 0.932], ["Ca", "2i", 0.1312, 0.2674, 0.4595], ["Ca", "2i", 0.1614, 0.7837, 0.3169], ["Si", "2i", 0.1643, 0.2011, 0.9713], ["Si", "2i", 0.3251, 0.0969, 0.7548], ["Si", "2i", 0.3707, 0.4715, 0.2432], ["Si", "2i", 0.4009, 0.7592, 0.6127], ["O", "1a", 0, 0, 0], ["O", "2i", 0.033, 0.3154, 0.8922], ["O", "2i", 0.1116, 0.0882, 0.6487], ["O", "2i", 0.1548, 0.4126, 0.2818], ["O", "2i", 0.1724, 0.6911, 0.5022], ["O", "2i", 0.3135, 0.1212, 0.8996], ["O", "2i", 0.348, 0.3463, 0.1057], ["O", "2i", 0.3763, 0.1239, 0.4138], ["O", "2i", 0.3826, 0.8919, 0.7382], ["O", "2i", 0.414, 0.5426, 0.6532], ["O", "2i", 0.4499, 0.7173, 0.2411]], "relaxed_in": "r²SCAN", "before_relaxation": {"source": "a measured one from the Crystallography Open Database", "space_group": "P-1", "cell": {"a": 6.805, "b": 7.105, "c": 11.213, "alpha": 96.68, "beta": 105.28, "gamma": 109.26}, "sites": [["K", "2i", 0.2435, 0.7088, 0.9315], ["Ca", "2i", 0.1317, 0.2693, 0.4604], ["Ca", "2i", 0.164, 0.7845, 0.3164], ["Si", "2i", 0.1627, 0.199, 0.971], ["Si", "2i", 0.3244, 0.0982, 0.7547], ["Si", "2i", 0.3708, 0.4695, 0.2418], ["Si", "2i", 0.4013, 0.7596, 0.6124], ["O", "1a", 0, 0, 0], ["O", "2i", 0.0327, 0.3129, 0.8924], ["O", "2i", 0.1119, 0.0898, 0.6486], ["O", "2i", 0.1561, 0.4125, 0.2811], ["O", "2i", 0.1734, 0.6897, 0.5018], ["O", "2i", 0.31, 0.1185, 0.8983], ["O", "2i", 0.3459, 0.3431, 0.1046], ["O", "2i", 0.377, 0.125, 0.4152], ["O", "2i", 0.384, 0.896, 0.7366], ["O", "2i", 0.4138, 0.545, 0.6551], ["O", "2i", 0.4506, 0.714, 0.2393]]}}, "notes_on_the_results": {"notes": ["Through its 7 O, Ca1 shares edges with 5 Ca and 1 Si, and corners with 6 Si. Through its 6 O, Ca2 shares edges with 3 Ca and 1 Si, and corners with 5 Si. Through its 4 O, each Si shares an edge with 0 to 1 Ca, and corners with 1 to 4 Ca and 2 to 3 Si (Si–O–Si 124 to 180°). That count leaves out K.", "The relaxed crystal is itself among the listed phases, one from the Materials Project, and the Materials Project or the COD lists a sample in its space group.", "No moments survive from a start with parallel spins.", "The band gap is indirect, from a point near k = (0.1, 0.25, 0.03) to Γ. At their nearest, the two edges' k-points lie 0.30 Å⁻¹ apart. The least direct gap lies at Γ. Here k is in the reciprocal axes of the conventional cell."]}, "run_times": {"relaxation_and_ground_state": ["The learned potential PET-MAD, first guess at the structure, which DFT may not use (35 atoms): 21 s on 4 vCPUs (AMD EPYC).", "r²SCAN single point, 2 runs (35 atoms): 14 s (24 k-points, spin-polarised) and 27 s (90 k-points) on 16 vCPUs (AMD EPYC).", "r²SCAN relaxation (35 atoms, 24 k-points, 5 steps): 19 s on 16 vCPUs (AMD EPYC).", "r²SCAN single point with band energies, 2 runs (35 atoms, 24 k-points): 16 s (bands at 30 k-points) and 28 s (bands at 91 k-points) on 16 vCPUs (AMD EPYC).", "Together these used 29 vCPU-minutes."]}}